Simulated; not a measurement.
{"formula": "Li4BaB2N4", "space_group": "P-1", "property": "relaxed structure and formation energy", "method": {"name": "r²SCAN", "program": "dft", "known_error": "On compounds other than oxides and halides in our tests, it missed measured formation enthalpies by 0.06 eV per atom and volumes by 1.6% on average. Its competing phases and elements may have used any of our builds. Put on one zero, their energies agreed within 0.13 meV per atom in nine of ten, but about one magnetic run in fifty ended in another state."}, "notes": ["A learned potential took the relaxation's first steps, and DFT finished it. No distortion of lower symmetry was looked for, except any that an order of spins or orbitals brings, so the crystal may be unstable against one.", "The hull is built from a list of measured and predicted phases of these elements, in the same method. Most of those were relaxed by a learned potential and then loosely by DFT, which in a few left the potential's cell as it was.", "A label such as Li1 counts that element's sites, in the structure's order.", "The formation energy is relative to bcc Li, bcc Ba, α-rhombohedral B and N₂ molecules.", "Our list of phases has no other structure of this formula, so none was compared.", "The gap in r²SCAN is typically 20 to 30% too narrow, by our tests."], "structure": {"cell": {"a": 5.319, "b": 5.835, "c": 8.572, "alpha": 80.66, "beta": 73.96, "gamma": 89.78}, "sites": [["Li", "2i", 0.0401, 0.1671, 0.3885], ["Li", "2i", 0.1637, 0.5734, 0.8687], ["Li", "2i", 0.1687, 0.9858, 0.8668], ["Li", "2i", 0.4375, 0.832, 0.6081], ["Ba", "2i", 0.3401, 0.6868, 0.251], ["B", "2i", 0.2084, 0.3422, 0.6029], ["B", "2i", 0.3032, 0.225, 0.0933], ["N", "2i", 0.136, 0.2469, 0.0012], ["N", "2i", 0.1919, 0.5637, 0.6222], ["N", "2i", 0.2032, 0.1148, 0.5955], ["N", "2i", 0.4767, 0.205, 0.1809]], "relaxed_in": "r²SCAN", "before_relaxation": {"source": "a calculated one from the Open Quantum Materials Database", "space_group": "P-1", "cell": {"a": 5.316, "b": 5.848, "c": 8.548, "alpha": 80.69, "beta": 73.72, "gamma": 89.86}, "sites": [["Li", "2i", 0.0448, 0.1673, 0.3861], ["Li", "2i", 0.1652, 0.5745, 0.8683], ["Li", "2i", 0.1693, 0.9857, 0.8645], ["Li", "2i", 0.4393, 0.8314, 0.6058], ["Ba", "2i", 0.3387, 0.6887, 0.2511], ["B", "2i", 0.2096, 0.3414, 0.6027], ["B", "2i", 0.3026, 0.2258, 0.0933], ["N", "2i", 0.1354, 0.2473, 0.0001], ["N", "2i", 0.1918, 0.5639, 0.6208], ["N", "2i", 0.2044, 0.1131, 0.5963], ["N", "2i", 0.4763, 0.2055, 0.1817]]}}, "values": {"formation_energy_eV_per_atom": -1.051, "energy_above_hull_meV_per_atom": 0, "cohesive_energy_eV_per_atom": 4.68, "band_gap_eV": 3.63, "gap_is_direct": false, "least_direct_gap_eV": 4.02, "density_g_per_cm3": 3.2, "volume_Å3_per_atom": 11.46, "magnetic_order": "none", "dimensions_of_bonding": 3, "is_polar": false, "nearest_neighbours_Å": {"B–N": 1.33, "Li–N": 1.96, "Ba–B": 2.83}, "neighbours": {"Li1": "4 N (3 at 2.00 to 2.16 and 1 at 2.49 Å), 5 Li at 2.45 to 2.97 Å, 4 B (2 at 2.50 to 2.60 and 2 at 3.15 to 3.24 Å) and 3 Ba (1 at 3.31 and 2 at 3.43 Å) [1 more N at 3.17 Å]", "Li2": "4 N at 2.04 to 2.21 Å, 4 Li (3 at 2.40 to 2.55 and 1 at 2.92 Å), 3 B (1 at 2.70, 1 at 2.79 and 1 at 2.81 Å) and 1 Ba at 3.05 Å [1 more B at 3.19 Å]", "Li3": "4 N at 2.03 to 2.28 Å, 4 Li (3 at 2.40 to 2.58 and 1 at 2.97 Å), 3 B (1 at 2.71, 1 at 2.77 and 1 at 2.81 Å) and 1 Ba at 3.07 Å [1 more B at 3.14 Å]", "Li4": "4 N at 1.96 to 2.19 Å [LiN₄ tetrahedron, uneven bonds, angles 103 to 118°]", "Ba": "6 B at 2.83 to 3.24 Å, 8 N at 3.00 to 3.35 Å and 10 Li at 3.05 to 3.58 Å [1 more N at 3.51 Å]", "B1 and B2": "2 N at 1.33 to 1.34 Å (174 to 178° apart) and 3 Ba at 2.83 to 3.24 Å", "N1": "1 B at 1.34 Å, 4 Li at 2.03 to 2.07 Å and 1 Ba at 3.00 Å", "N2": "1 B at 1.33 Å, 3 Li (1 at 2.00, 1 at 2.01 and 1 at 2.09 Å) and 2 Ba at 3.02 Å", "N3": "1 B at 1.34 Å, 5 Li at 2.06 to 2.28 Å and 1 Ba at 3.13 Å", "N4": "1 B at 1.33 Å, 4 Li (3 at 1.96 to 2.21 and 1 at 2.49 Å) and 2 Ba at 3.01 and 3.04 Å"}, "lowest_mixture_of_other_formulas": [{"formula": "Li3BN2", "space_group": "P2_1/c", "share_of_atoms": 0.682, "formation_energy_eV_per_atom": -0.96, "structure_is_from": "the Materials Project"}, {"formula": "LiBa4B3N6", "space_group": "R3m", "share_of_atoms": 0.318, "formation_energy_eV_per_atom": -1.194, "structure_is_from": "our own calculations"}], "energy_above_that_mixture_meV_per_atom": -17}, "notes_on_the_results": {"notes": ["Through its 4 N, each Li shares a face with 0 to 1 Ba, edges with 3 to 5 Li and 0 to 3 Ba, and corners with 3 to 7 Li (Li–N–Li 86 to 151°) and 3 to 4 Ba. Through its 8 N, Ba shares faces with 2 Li, edges with 6 Li and 4 Ba, and corners with 13 Li and 2 Ba. That count leaves out B.", "The relaxed crystal is itself among the listed phases, one from OQMD.", "No moments survive from a start with parallel spins.", "The band gap is indirect, from the zone-boundary point k = (0.5, 0, 0) to a point near k = (0.02, 0.01, −0.4). The least direct gap lies at a point near k = (0.13, 0, −0.26). Here k is in the reciprocal axes of the conventional cell."]}, "run_times": {"relaxation_and_ground_state": ["The learned potential PET-MAD, first guess at the structure, which DFT may not use (22 atoms): 10 s on 4 vCPUs (Intel Xeon).", "r²SCAN single point, 2 runs (22 atoms): 5 s (50 k-points, spin-polarised) and 8 s (160 k-points) on 16 vCPUs (AMD EPYC).", "r²SCAN relaxation (22 atoms, 50 k-points, 6 steps): 8 s on 16 vCPUs (AMD EPYC).", "r²SCAN single point with band energies, 4 runs (22 atoms, 50 k-points): from 5 s (bands at 30 k-points) to 8 s (bands at 46 k-points) on 16 vCPUs, summing to 26 s.", "Together these used 13 vCPU-minutes."]}}